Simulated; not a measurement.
{"formula": "Cs2AgAmCl6", "space_group": "Fm-3m", "property": "relaxed structure and formation energy", "method": {"name": "r²SCAN+rVV10", "program": "dft", "known_error": "On compounds of Pa to Cm in our tests, with or without rVV10, it missed over 50 measured formation enthalpies by 0.07 to 0.08 eV per atom and 147 volumes by 2.2% on average."}, "notes": ["DFT took every step of the relaxation. No distortion of lower symmetry was looked for, except any that an order of spins or orbitals brings, so the crystal may be unstable against one.", "The values with spin–orbit coupling rest on a further run, with no atom moved and the spins started along c. All the others leave it out. With Pa to Cm we haven't tested the coupling's effect on the formation energy against measurement, and it can differ much between functionals and between programs.", "The hull is built from a list of measured and predicted phases of these elements, in the same method. Most of those were relaxed by a learned potential and then loosely by DFT, which in a few left the potential's cell as it was.", "In our tests the cohesive energies of 22 transition metals missed by 0.4 eV per atom on average, and a compound carries its elements' errors in proportion.", "In our tests the cohesive energies of Th to Cm missed by up to 1 eV per atom.", "The density takes Am's mass number as 243.", "Our list of phases has no other structure of this formula, so none was compared.", "Nearly all the compounds of Am from which the hull is built are copies of like elements' compounds, so a missing competing phase is likelier than usual.", "A partly filled 5f shell has several states in r²SCAN, and a calculation can end in one that is up to 0.1 eV per atom above the lowest, with another gap and another ranking of the magnetic orders. In our tests against measurement, r²SCAN bound trivalent americium too weakly, by about 0.8 eV for each Am atom, and tetravalent by 0.4. So it can make americium divalent where it really isn't.", "The moments on americium are the spins alone, without the orbital moment. In trivalent americium, the usual kind, the orbital moment cancels the spin, so americium may really have no moment.", "Americium has no stable isotope, so this crystal is radioactive.", "Its gap is called direct or indirect in the zone of the magnetic cell, which is twice as large as the crystal's primitive cell and folds its bands. r²SCAN puts the filled 5f levels of americium too high and the empty ones too low, so the real gap may be much wider than r²SCAN's, as it was by 1.5 to 2 eV in our tests of three dioxides.", "r²SCAN+rVV10 can choose the wrong magnetic order, or give one to a crystal that really has none."], "caution": "Some of these results are doubtful; see the notes after them.", "structure": {"cell": {"a": 10.739}, "sites": [["Cs", "8c", 0.25, 0.25, 0.25], ["Ag", "4a", 0, 0, 0], ["Am", "4b", 0.5, 0.5, 0.5], ["Cl", "24e", 0.2498, 0, 0]], "relaxed_in": "r²SCAN+rVV10", "before_relaxation": {"source": "a guess, made by putting other elements into another crystal's structure, with its cell estimated from like compounds, by learned potentials and a fit to DFT's volumes", "space_group": "Fm-3m", "cell": {"a": 10.809}, "sites": [["Cs", "8c", 0.25, 0.25, 0.25], ["Ag", "4a", 0, 0, 0], ["Am", "4b", 0.5, 0.5, 0.5], ["Cl", "24e", 0.2532, 0, 0]]}}, "values": {"formation_energy_eV_per_atom": -2.08, "energy_above_hull_meV_per_atom": 2, "cohesive_energy_eV_per_atom": 3.6, "band_gap_eV": 0.42, "gap_is_direct": false, "least_direct_gap_eV": 0.46, "density_g_per_cm3": 4.45, "volume_Å3_per_atom": 30.96, "magnetic_order": "antiferromagnetic", "kind_of_order_is_decided_in_this_method": false, "net_moment_μB_per_formula_unit": 0.0, "formation_energy_with_spin_orbit_eV_per_atom": -2.092, "band_gap_with_spin_orbit_eV": 0.37, "dimensions_of_bonding": 3, "is_polar": false, "nearest_neighbours_Å": {"Ag–Cl": 2.68, "Am–Cl": 2.69, "Cs–Cl": 3.8}, "neighbours": {"Cs": "12 Cl at 3.80 Å [CsCl₁₂ cuboctahedron]", "Ag": "6 Cl at 2.68 Å [AgCl₆ octahedron]", "Am": "6 Cl at 2.69 Å [AmCl₆ octahedron]", "Cl": "1 Ag at 2.68 Å, 1 Am at 2.69 Å and 4 Cs at 3.80 Å"}, "lowest_mixture_of_other_formulas": [{"formula": "Cs2AmCl5", "space_group": "Pnma", "share_of_atoms": 0.8, "formation_energy_eV_per_atom": -2.434, "structure_is_by_analogy": true}, {"formula": "AgCl", "space_group": "Fm-3m", "share_of_atoms": 0.2, "formation_energy_eV_per_atom": -0.673, "structure_is_from": "the Materials Project"}], "energy_above_that_mixture_meV_per_atom": 2}, "notes_on_the_results": {"notes": ["Through its 6 Cl, Ag shares corners with 6 Am. Through its 6 Cl, Am shares corners with 6 Ag. That count leaves out Cs.", "The formation energy is relative to bcc Cs, fcc Ag, double hcp Am (antiferromagnetic in r²SCAN+rVV10, unlike the real metal) and Cl₂ molecules.", "The relaxed crystal is itself among the listed phases, one built by analogy with a form of Cs₂AgGdCl₆.", "The magnetic order is undecided, since the lowest states are too close to rank with confidence. The spins lie 7.6 Å or more apart and hardly couple, so they would be paramagnetic at all but the lowest temperatures.", "A distortion to a lower symmetry strains the crystal by up to 1.0% and shifts atoms by up to 0.03 Å, which is averaged out in the structure that is given.", "Spin–orbit coupling changes the gap by at most a third, and on average narrows the direct gaps by under a third of the least one, so the bands are taken not to be inverted by it."]}, "run_times": {"relaxation_and_ground_state": ["r²SCAN+rVV10 single point, 12 runs (10 atoms, spin-polarised): from 32 s to 76 s (both of those: 4×4×4 k-mesh, light settings) on 4 vCPUs (Intel Xeon), summing to 9.7 min.", "r²SCAN+rVV10 single point, 10 runs (spin-polarised): from 30 s (20 atoms, 64 k-points, light settings) to 7.8 min (20 atoms, 196 k-points) on 16 vCPUs (Intel Xeon), summing to 17 min.", "r²SCAN+rVV10 relaxation, 7 runs (spin-polarised): from 40 s (10 atoms, 5×5×5 k-mesh, 2 steps) to 4.3 min (20 atoms, 32 k-points, 6 steps) on 16 vCPUs (Intel Xeon), summing to 18 min.", "r²SCAN+rVV10 single point with band energies, 3 runs (20 atoms, spin-polarised): from 55 s (64 k-points, bands at 26 k-points) to 2.0 min (64 k-points, bands at 77 k-points) on 16 vCPUs (Intel Xeon), summing to 4.8 min.", "r²SCAN+rVV10+SOC single point with band energies, 2 runs (20 atoms, 24 k-points): 13 min (bands at 11 k-points) and 58 min (with a search for the band edges over many further k-points) on 16 vCPUs (Intel Xeon).", "Together these used 30 vCPU-hours."]}}